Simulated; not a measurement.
{"formula": "Zr3C2S", "space_group": "P6_3/mmc", "property": "orbital make-up of the electronic states", "method": {"name": "r²SCAN, with Löwdin's projections of the states", "program": "our DFT code", "known_error": "In our tests on 61 crystals, our DFT code and VASP agreed within 0.05 eV on a centre and 1 point on a share nine times in ten, but another choice of orbitals often changes a share by 10 to 60% of itself, and typically moves a centre by 0.1 eV, or by 0.3 for an early metal's d and 0.7 for a metal's p."}, "notes": ["Our DFT code projects the states on free atoms' orbitals, made orthogonal by Löwdin's method, and our own script averages over energy, so counts and shares are approximate.", "A shell's centre is the mean energy of the middle 80% of its filled states, over all its element's atoms, and its marks are the means around their 10% and 90% points. Its count includes its share of the bonds, so a formally empty shell has one too.", "Energies are from the Fermi level, and states are counted down to −17 eV. A shell may have gaps between its marks, so its centre is a mean and needn't be a level. Weight in a distant band can pull a mark far out, and the centre too.", "Densities of states are of both spins, and are converged to about 5%, except beside narrow peaks and in dips. Those at the Fermi level are averaged over about 0.1 eV, so beside a steep edge they take in its tail.", "The rest of the states lies in shells that aren't named, such as most elements' outer s, or in no orbital, as between the atoms. Most metals' empty p shells aren't projected on, so their neighbours' counts and shares take in part of that weight."], "structure": {"cell": {"a": 3.41, "c": 17.556}, "sites": [["Zr", "2a", 0, 0, 0], ["Zr", "4f", "1/3", "2/3", 0.1444], ["C", "4f", "1/3", "2/3", 0.5795], ["S", "2b", 0, 0, 0.25]], "relaxed_in": "r²SCAN", "starting_structure": "a calculated one from the Open Quantum Materials Database"}, "values": {"filled_shells": {"Zr 4d": {"electrons_per_atom": 2.9, "centre_eV": -3.84, "lower_mark_eV": null, "upper_mark_eV": -0.9}, "C 2p": {"electrons_per_atom": 3.3, "centre_eV": -3.46, "lower_mark_eV": -4.9, "upper_mark_eV": -2.5}, "S 3p": {"electrons_per_atom": 4.7, "centre_eV": -5.24, "lower_mark_eV": -6.7, "upper_mark_eV": -3.1}}, "states_at_the_fermi_level_per_eV_per_atom": 0.18, "mean_states_per_eV_per_atom_in_ranges_from_the_fermi_level": {"−1.5 to 0 eV": 0.18, "−0.3 to 0 eV": 0.15, "0 to 0.3 eV": 0.22, "0 to 1.5 eV": 0.41}, "shares_at_the_fermi_level_percent": {"Zr 4d": 86, "C 2p": 7, "S 3p": 3, "the rest": 4}, "states_at_the_fermi_level_per_eV_per_atom_of_its_element": {"Zr 4d": 0.3, "C 2p": 0.038, "S 3p": 0.028}}, "ground_state": {"method": "r²SCAN", "program": "our DFT code", "energy_above_hull_meV_per_atom": 0, "magnetic_order": "none"}, "notes_on_the_results": {"notes": ["Part of Zr 4d lies far down, among the s bands, which pull its lower mark down to −9.4 eV, so that isn't given as a value.", "Within 1.5 eV of the Fermi level the density of states, per eV and atom and averaged over about 0.1 eV, is highest (0.56) at +0.75 eV. Within 1.5 eV of the Fermi level it is lowest (0.14) at the lower end of that range."]}, "run_times": {"this_property": ["Our DFT code, r²SCAN single point with density of states (12 atoms, 432 k-points, 1,936-point k-mesh for the density of states): 11 s on 16 vCPUs (AMD EPYC)."]}}